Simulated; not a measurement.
{"formula": "NaVTe2", "space_group": "C2/m", "property": "electric field gradients and quadrupole couplings", "method": {"name": "r²SCAN+rVV10", "program": "dft", "known_error": "In our tests on 74 crystals, none a known magnet or with a U, 83 quadrupole couplings lay typically 10% from the measured ones, but small ones can be far off, and in four salts with nearly degenerate d orbitals Fe's Mössbauer splittings were mostly 1.6 to 3 times too large."}, "notes": ["The gradients are for atoms at rest. Vzz is the tensor's principal value of largest size. A coupling is the size of eQVzz/h, for the isotope's tabulated quadrupole moment Q (Stone, IAEA, INDC(NDS)-0833, 2021).", "Spin–orbit coupling is left out, which can move the gradients at and beside Te. In our tests it moved some heavy elements' by next to nothing, and Bi's in Bi₂Se₃ by over half.", "The gradients are those of the magnetic state, whose order, uneven filling of the orbitals or slight distortion can give a site a gradient or an asymmetry that the structure's symmetry forbids. Where it makes a site's atoms differ, the largest is given. An NQR line leaves out the hyperfine field of that order, which would split it.", "The remaining notes are on the crystal's structure and ground state.", "r²SCAN+rVV10 can give a metal moments that are too large, or that the real one lacks, and can choose the wrong order."], "caution": "Some of these results are doubtful; see the notes after them.", "structure": {"cell": {"a": 7.248, "b": 3.846, "c": 7.421, "beta": 90.29}, "sites": [["Na", "2a", 0, 0, 0], ["V", "2c", 0, 0, 0.5], ["Te", "4i", 0.3222, 0, 0.2908]], "relaxed_in": "r²SCAN+rVV10", "starting_structure": "a calculated one, made by putting other elements into a structure from the Materials Project or the Crystallography Open Database and relaxing it with the learned potential PET-OMat"}, "values": {"sites": {"Na": {"Vzz_1e21_V_per_m2": -0.42, "asymmetry": 0.05, "Vzz_axis": "at 41° to its shortest bond (to Te)", "isotope": "23Na", "quadrupole_coupling_size_MHz": 1.06, "highest_NQR_line_MHz": 0.532}, "V": {"Vzz_1e21_V_per_m2": -5.61, "asymmetry": 0.84, "isotope": "51V", "quadrupole_coupling_size_MHz": 7.06, "highest_NQR_line_MHz": 1.4}, "Te": {"Vzz_1e21_V_per_m2": 12.0, "asymmetry": 0.82}}}, "ground_state": {"method": "r²SCAN+rVV10", "program": "dft", "energy_above_hull_meV_per_atom": 0, "magnetic_order": "ferromagnetic", "kind_of_order_is_decided_in_this_method": false}, "notes_on_the_results": {"notes": ["At V and Te, a coarser mesh of k-points may change the gradient by up to a quarter, or by 0.04 × 10²¹ V/m² where it is small.", "Where the asymmetry is near 1, Vzz's sign and axis say little.", "The remaining notes are on the crystal's structure and ground state.", "The crystal's relaxation began in space group P-3m1 with 4 atoms in the primitive cell, and didn't keep that symmetry.", "The magnetic order is undecided, since the lowest states are too close to rank with confidence."]}, "run_times": {"this_property": ["r²SCAN+rVV10 single point with electric field gradients, 2 runs (4 atoms, spin-polarised): 2.9 min (4,320 k-points) and 6.6 min (10,368 k-points) on 16 vCPUs (Intel Xeon)."]}}